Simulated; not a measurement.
{"formula": "Cs3Li2NpBr9", "space_group": "P-3m1", "property": "magnetic ground state among collinear orders", "method": {"name": "r²SCAN+rVV10", "program": "dft", "known_error": "On compounds of Ce, Yb and the actinides in our tests, it told rightly whether a magnet has a net moment or is an antiferromagnet in 29 of 41, and gave moments to 30 of 43 that have no magnetic order."}, "notes": ["The moments are spins alone, and a site's is that within a sphere whose radius is about 0.4 of its atom's shortest bond.", "The values with spin–orbit coupling rest on a further run, with no atom moved and the spins started along c. All the others leave it out. A small change in an actinide's spin doesn't show that the coupling matters little.", "A partly filled 5f shell has several states in r²SCAN, and a calculation can end in one that is up to 0.1 eV per atom above the lowest, with another gap and another ranking of the magnetic orders.", "The moments on neptunium are the spins alone, without the orbital moment, which opposes the spin and is usually as large or larger. The real moments on neptunium, and their order, may be quite different, or they may vanish.", "r²SCAN puts the filled 5f levels of neptunium too high and the empty ones too low, so the real gap may be much wider than r²SCAN's, as it was by 1.5 to 2 eV in our tests of three dioxides.", "The nearest spins form triangles, whose three spins can't all be opposed. So a non-collinear order, which this search leaves out, may be lower."], "caution": "Some of these results are doubtful; see the notes after them.", "values": {"magnetic_order": "antiferromagnetic", "kind_of_order_is_decided_in_this_method": false, "net_moment_μB_per_formula_unit": 0.0, "site_moments_μB": {"Np": [2.97, -2.97]}, "with_spin_orbit": {"sizes_of_spin_moments_μB": {"Np": 2.81}}, "without_it_on_the_same_k_points": {"sizes_of_spin_moments_μB": {"Np": 2.97}}, "list_of_orders": [{"order": "the ground state's order (spins opposed in 2/3 of the Np–Np pairs at 7.74 Å and all at 9.61 Å)", "energy_meV_per_magnetic_atom": -486}, {"order": "spins opposed in 2/3 of the Np–Np pairs at 7.74 Å and none at 9.61 Å", "energy_meV_per_magnetic_atom": -486}, {"order": "parallel spins", "energy_meV_per_magnetic_atom": 0}, {"order": "spins opposed in none of the Np–Np pairs at 7.74 Å and all at 9.61 Å", "energy_meV_per_magnetic_atom": 0.1}]}, "structure": {"cell": {"a": 7.749, "c": 9.589}, "sites": [["Cs", "1a", 0, 0, 0], ["Cs", "2d", "1/3", "2/3", 0.3077], ["Li", "2d", "1/3", "2/3", 0.8903], ["Np", "1b", 0, 0, 0.5], ["Br", "3e", 0.5, 0, 0], ["Br", "6i", 0.1684, 0.8316, 0.6641]], "relaxed_in": "r²SCAN+rVV10", "starting_structure": "a calculated one from the Alexandria database"}, "ground_state": {"method": "r²SCAN+rVV10", "program": "dft", "energy_above_hull_meV_per_atom": 17}, "notes_on_the_results": {"notes": ["By their coarse meshes of k-points, the list's energies can be several meV off.", "The magnetic order is undecided, since the lowest states are too close to rank with confidence. One of them has a net moment of 3.0 μB per formula unit, and the values are for another. Spins are opposed in 2/3 of the Np–Np pairs at 7.75 Å and in all at 9.59 Å. The spins form alternating (011) layers, 5.5 Å apart. With its spins parallel, the net moment is 3.00 μB per formula unit, which counts the spin outside the spheres too.", "This is the lowest state found from six collinear starts. The list's distances and energies, per Np, are from rougher runs with fewer k-points, on the structure relaxed from parallel spins. With the two compared states relaxed and with the full k-points, this state lies 0.3 meV per Np below parallel spins. In the list, the states at 0 and +0.1 are metals.", "The starting structure's symmetry leaves electrons in a partly filled degenerate level, which this order's lower symmetry splits. Parallel spins weren't found with the same distortion, so the small difference between the two may hold more than a coupling of the spins.", "Spin–orbit coupling, which the search of orders leaves out, splits an f shell's levels by itself, so the real crystal may gain nothing by distorting.", "The list's differences are far larger than the final runs', so its states probably have other fillings of the orbitals, and those differences aren't couplings of the spins."]}}